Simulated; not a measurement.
{"formula": "Ru2AuZn9", "space_group": "P4/mmm", "property": "optical response and colour of a metal", "method": {"name": "r²SCAN", "program": "dft", "known_error": "In our tests on 21 metals, its reflectance near 633 nm missed the measured one by 4 percentage points in the median, but by 19 to 28 in copper, TiN and AuAl₂, and in an earlier test by 38 in VN."}, "notes": ["The spectrum is that of independent particles, without local fields or spin–orbit coupling. The free electrons' damping isn't calculated, but taken as 0.1 eV. The transitions between bands are smeared by 0.1 eV, and their lifetimes, which would smooth peaks and dips, are left out.", "A reflectance is a flat surface's at normal incidence, and the colour is that of its mirror reflection in daylight. They and ε are means over polarisations. The film is free-standing and has that mean ε, and the sunlight is AM1.5G. The sphere is far smaller than the wavelength, and a value for a range is a mean over photon energy.", "The lowest plasmon is taken as the first energy at which ε₁ rises through zero with an ε₂ under 2, or under 5 if that zero is sharp. The strongest peak of energy loss can lie far higher. Over 8 eV ε₁ often grazes zero, so the plasmon can be many eV wide, and another zero could have counted. Its energy hasn't been tested against measurement."], "values": {"unscreened_plasma_energy_of_free_electrons_eV": 4.6, "least_unscreened_plasma_energy_over_polarisations_eV": 3.72, "polarisation_of_plasmon_and_onset": "across c", "lowest_plasmon_eV": 14.65, "interband_onset_eV": null, "reflectance_percent": {"450 nm": 50, "550 nm": 56, "633 nm": 62, "650 nm": 63}, "permittivity_at_633_nm": {"ε1": -7.8, "ε2": 19}, "interband_ε2": {"0.5 eV": 49, "0.75 eV": 41, "1 eV": 32, "1.25 eV": 38, "1.5 eV": 32, "2 eV": 18, "3 eV": 13, "5 eV": 7.9}, "plasmonic_quality_−ε1/ε2_at_633_nm": 0.41, "colour_CIELAB": {"L*": 80, "a*": 1, "b*": 6, "C*": 6}, "sunlight_absorbed_by_an_opaque_piece_percent": 38, "daylight_through_a_10_nm_film_percent": 25, "width_of_hyperbolic_range_eV": 0.0, "absorption_of_a_small_sphere_in_water_um2_per_um3": {"400 to 700 nm": 16, "700 to 1350 nm": 4.3}, "mean_interband_ε2_from_800_to_2500_nm": 38}, "structure": {"cell": {"a": 3.788, "c": 11.632}, "sites": [["Ru", "2g", 0, 0, 0.3467], ["Au", "1a", 0, 0, 0], ["Zn", "1c", 0.5, 0.5, 0], ["Zn", "2e", 0, 0.5, 0.5], ["Zn", "2h", 0.5, 0.5, 0.3338], ["Zn", "4i", 0, 0.5, 0.1779]], "relaxed_in": "r²SCAN", "starting_structure": "a calculated one from the Alexandria database"}, "ground_state": {"method": "r²SCAN", "program": "dft", "energy_above_hull_meV_per_atom": 30, "magnetic_order": "none"}, "notes_on_the_results": {"notes": ["The free electrons' plasma energy is 4.60 eV (5.0 across c and 3.7 along c). The plasmon is given for light polarised across c, where the crystal conducts best. That polarisation's ε₁ first rises through zero at 2.67 eV, but with an ε₂ of 13 that is too damped to count as a plasmon. The lowest zero that is sharp, or has little loss, is the plasmon at 14.65 eV.", "For light polarised across c, the ε₂ of the transitions between bands is already over 1 at 0.3 eV, the lowest energy that is looked at, so no onset is given. A clear window, in which it stays under 1 just above the plasmon, is looked for only where the plasmon lies under 5 eV.", "At 633 nm, depending on the polarisation, it reflects 60% across c and 65% along c, a contrast of 5 points.", "The absorption of a small sphere of it in water has no strong, clear peak between 0.5 and 5 eV, but rises to 64 μm² per μm³ by 5 eV. The sphere's plasmon needs ε₁ near −3.5 and a small ε₂.", "From 0.58 eV to 1.36 eV, ε₁ is negative for one polarisation and positive for another, and that is the widest of several such stretches. But to count as hyperbolic it has to be larger in size than ε₂ in both, and no such range is 0.05 eV wide. Within that stretch it comes nearest at 1.04 eV, where ε is −13 + 30i across c and 18 + 44i along c."]}, "run_times": {"this_property": ["r²SCAN single point with independent-particle optics (12 atoms, 384 k-points, 192-point k-mesh for the optics, 144 bands, k·p interpolation between the k-points): 88 s on 4 vCPUs (AMD EPYC)."]}}